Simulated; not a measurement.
{"formula": "GdRu2", "space_group": "P6_3/mmc", "property": "relaxed structure and ground state", "method": {"name": "vdW-DF3-opt2", "program": "VASP 6.6.1", "in_general": "The crystal is relaxed with density functional theory in VASP, a plane-wave PAW code, using vdW-DF3-opt2, a nonlocal van der Waals functional, with spin. DFT starts from a learned potential's guess (PET-MAD or PET-OMat) where that lies near the starting structure, and from the starting structure too where the guess goes far. A few collinear magnetic orders are tried wherever a moment survives, and the relaxation keeps the starting symmetry unless such an order lowers it. All this is at 0 K, for perfectly ordered crystals, without zero-point energy, spin–orbit coupling or a Hubbard U. VASP gives the energies, forces and stresses, and our own optimiser moves the atoms and the cell, with the stress corrected for the finite cutoff."}, "values": {"volume_Å3_per_atom": 17.67, "density_g_per_cm3": 11.26, "formation_energy_eV_per_atom": -0.257, "band_gap_eV": 0.0, "magnetic_order": "ferromagnetic", "net_spin_moment_μB_per_formula_unit": 6.84, "largest_atomic_spin_moment_μB": 6.97}, "structure": {"cell": {"a": 5.233, "c": 8.941}, "sites": [["Gd", "4f", "1/3", "2/3", 0.0673], ["Ru", "2a", 0, 0, 0], ["Ru", "6h", 0.8299, 0.6598, 0.25]], "relaxed_in": "vdW-DF3-opt2", "starting_structure": "a calculated one from the Open Quantum Materials Database", "before_relaxation": {"space_group": "P6_3/mmc", "cell": {"a": 5.271, "c": 8.945}, "sites": [["Gd", "4f", "1/3", "2/3", 0.0667], ["Ru", "2a", 0, 0, 0], ["Ru", "6h", 0.8298, 0.6596, 0.25]]}}, "notes_on_the_results": {"notes": ["Relaxed GdRu₂: space group P6_3/mmc, 12 atoms in the primitive cell, 17.67 Å³ per atom, 11.26 g/cm³", "Neighbours: Gd has 12 Ru (9 at 3.08 and 3 at 3.20 Å) and 4 Gd (3 at 3.25 and 1 at 3.27 Å). Ru1 has 6 Ru at 2.72 Å and 6 Gd at 3.08 Å [icosahedron]. Ru2 has 6 Ru (2 at 2.56, 2 at 2.67 and 2 at 2.72 Å) and 6 Gd (4 at 3.08 and 2 at 3.20 Å) [icosahedron].", "Formation energy: −0.257 eV per atom, from hcp Gd (space group P6_3/mmc, antiferromagnetic in vdW-DF3-opt2, unlike the real metal) and hcp Ru (space group P6_3/mmc).", "Magnetism: ferromagnetic, with a net moment of 6.84 μB per formula unit (μ₀M = 1.503 T). The moments within atomic spheres, whose radii are about 0.4 of each atom's shortest bond and so grow with it, are Gd 6.97, Ru1 −0.10, Ru2 −0.13 μB.", "This is the lowest state found from ten collinear starts. On the structure relaxed from parallel spins, rougher runs with fewer k-points give the states these energies in meV per Gd, by the share of Gd–Gd pairs that are opposed: parallel, 0; 3/4 at 3.26 Å and none at 5.24 Å, +4.9; half at 3.26 Å and none at 5.24 Å, +6.2; 3/4 at 3.26 Å and 2/3 at 5.24 Å, +7.6; all at 3.26 Å and none at 5.24 Å, +11.7. With each relaxed and with the full k-points, the best other state lies 6.3 meV per Gd higher. The list leaves out further states, from +8.0 up.", "Band gap (vdW-DF3-opt2): none, so it is a metal. The density of states at the Fermi level, averaged over about 0.1 eV, is 1.11 per eV per atom. Its spin polarisation is 8%, in favour of the majority spin."]}, "run_times": {"this_calculation": ["VASP, vdW-DF3-opt2 single point, 9 runs (12 atoms, spin-polarised): from 3.2 min (32 k-points, light settings) to 21 min (320 k-points) on 16 vCPUs, summing to 76 min.", "VASP, vdW-DF3-opt2 single point, 5 runs (spin-polarised, light settings): from 12 min (24 atoms, 72 k-points) to 58 min (48 atoms, 48 k-points) on 32 vCPUs, summing to 2.0 h.", "The learned potential PET-OMat, finite-difference Hessian to precondition DFT's relaxation, 3 runs (12 atoms): 10 to 18 s each on 4 vCPUs (AMD EPYC), summing to 43 s.", "VASP, vdW-DF3-opt2 relaxation, 3 runs (12 atoms, spin-polarised, 4 steps): from 12 min (144 k-points) to 32 min (320 k-points) on 16 vCPUs (AMD EPYC), summing to 75 min.", "VASP, vdW-DF3-opt2 single point with band energies (12 atoms, 320 k-points, bands at 64 k-points, spin-polarised): 17 min on 16 vCPUs (AMD EPYC).", "Together these used 110 vCPU-hours."]}}